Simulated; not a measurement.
{"formula": "Tb7RuI12", "space_group": "R-3", "property": "Mössbauer parameters", "of": {"nucleus": "99Ru"}, "method": {"name": "r²SCAN+rVV10", "program": "our DFT code", "known_error": "In our tests its isomer shifts missed 11 measured ones by 0.06 mm/s on average, of a range of 1.9."}, "notes": ["The parameters are for atoms at rest. Velocities are for the γ ray of 89.4 keV. The coupling is eQVzz, for the excited level's tabulated quadrupole moment Q of +231 mb (Stone, IAEA, INDC(NDS)-0833, 2021).", "The hyperfine field rests on the calculated magnetic order, leaves out its orbital and dipolar parts, which can be as large, and isn't given as a value. In our tests on two oxides, with parallel spins, it was 0.9 and 2.9 times the measured one.", "The isomer shift is against Ru metal, from the density at the nucleus by a straight line that is fitted to the measured shifts of 11 sites. Four of those are complex ions, which we calculated in salts of our own choice. We haven't compared this nucleus's calculated couplings with measured ones. Any hyperfine field from the 4f moments of Tb is left out.", "Spin–orbit coupling is left out, which can move the gradients at and beside I. In our tests it moved some heavy elements' by next to nothing, and Bi's in Bi₂Se₃ by over half.", "The gradients are those of the magnetic state, whose order, uneven filling of the orbitals or slight distortion can give a site a gradient or an asymmetry that the structure's symmetry forbids.", "The remaining notes are on the crystal's structure and ground state.", "Tb is calculated as trivalent, with its 4f electrons held in the core, so their moment and levels are left out. Its PAW file is pslibrary's, regenerated with an added f projector that was set by agreement with VASP.", "Without a U, r²SCAN+rVV10 can turn an insulating oxide or halide with moments into a metal.", "The ground state's values with spin–orbit coupling are our DFT code's without it, plus the changes that VASP finds in r²SCAN, since our DFT code can't add it with our PAW files that hold 4f electrons in the core.", "r²SCAN+rVV10 can give a metal moments that are too large, or that the real one lacks, and can choose the wrong order."], "caution": "The crystal's structure or ground state is in some doubt; see the notes after the results.", "structure": {"cell": {"a": 15.467, "c": 10.715}, "sites": [["Tb", "3a", 0, 0, 0], ["Tb", "18f", 0.0449, 0.1609, 0.3613], ["Ru", "3b", 0, 0, 0.5], ["I", "18f", 0.0156, 0.587, 0.1622], ["I", "18f", 0.0505, 0.1804, 0.838]], "relaxed_in": "r²SCAN+rVV10", "starting_structure": "a calculated one from the Materials Project"}, "values": {"sites": {"Ru": {"isomer_shift_mm_per_s": 0.52, "quadrupole_coupling_mm_per_s": 0.95, "Vzz_1e21_V_per_m2": 12.2, "asymmetry": 0, "Vzz_axis": "along c", "contact_hyperfine_field_T": null}}}, "ground_state": {"method": "r²SCAN+rVV10", "program": "our DFT code", "energy_above_hull_meV_per_atom": 3, "magnetic_order_without_4f_moments": "ferromagnetic", "kind_of_order_is_decided_in_this_method": false}, "notes_on_the_results": {"notes": ["At Ru the calculation gives a contact hyperfine field of −6.3 T, counted as positive along the crystal's net spin moment.", "By Löwdin's projections, Ru's d orbitals hold 7.34 electrons, and dxy + dx²−y² − (dxz + dyz)/2 − dz² is −0.03, with z along the axis of Vzz. These counts move charge from anions to cations, so they compare only between sites with like neighbours, and to about 0.03 electron. A positive imbalance makes Vzz more positive, but uneven p orbitals, which aren't counted, often outweigh it.", "The remaining notes are on the crystal's structure and ground state.", "The magnetic order is undecided, since a rougher run with opposed spins, which are slight within the atomic spheres, ended near or below parallel spins and wasn't followed up."]}, "run_times": {"this_property": ["Our DFT code, r²SCAN+rVV10 single point with electric field gradients, 2 runs (20 atoms, spin-polarised): 95 s (5×5×5 k-mesh) and 3.7 min (7×7×7 k-mesh) on 16 vCPUs (AMD EPYC).", "Our DFT code, r²SCAN+rVV10 single point (20 atoms, 5×5×5 k-mesh, spin-polarised): 2.0 min on 16 vCPUs (AMD EPYC).", "Together these used 2.0 vCPU-hours."]}}